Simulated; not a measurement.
{"formula": "SrPd2Sb2", "space_group": "I4/mmm", "property": "Bader charges", "method": {"name": "r²SCAN, with Bader's analysis of the density", "program": "our DFT code", "known_error": "In our tests on over 100 crystals, our DFT code's and VASP's mean charges of an element differed by 0.01 e in the median, and by about 0.3 e at most, in perchlorates, where our DFT code's match a calculation with all the electrons."}, "notes": ["A Bader charge is not an oxidation state: in a salt it's usually smaller, and in an alloy it also counts how the atoms share the space.", "Our own script averages the atoms' charges, and gives any maximum of the density on a bond between two like atoms of a non-metal or metalloid to those atoms.", "Electrons between the atoms, as in an electride, count as an atom's unless the density has a maximum there.", "The values leave out spin–orbit coupling.", "The remaining notes are on the crystal's structure and ground state.", "A real form can lie above another if it is made at high pressure or temperature. DFT can also misrank two forms, as r²SCAN puts rutile above anatase, and hcp Co above bcc."], "caution": "The crystal's structure or ground state is in some doubt; see the notes after the results.", "structure": {"cell": {"a": 4.648, "c": 11.011}, "sites": [["Sr", "2a", 0, 0, 0], ["Pd", "4d", 0, 0.5, 0.25], ["Sb", "4e", 0, 0, 0.3687]], "relaxed_in": "r²SCAN", "starting_structure": "a calculated one from the Materials Project"}, "values": {"mean_charges_e": {"Sr": 1.44, "Pd": -0.56, "Sb": -0.16}, "mean_basin_volumes_Å3": {"Sr": 20.0, "Pd": 22.2, "Sb": 27.3}}, "ground_state": {"method": "r²SCAN", "program": "our DFT code", "energy_above_hull_meV_per_atom": 12, "magnetic_order": "none"}, "notes_on_the_results": {"notes": ["The remaining notes are on the crystal's structure and ground state.", "The crystal lies 12 meV per atom above another structure of this formula, one from the Materials Project in space group P4/nmm."]}, "run_times": {"this_property": ["Our DFT code, r²SCAN single point with Bader charges (5 atoms, 864 k-points): 12 s on 4 vCPUs (AMD EPYC)."]}}